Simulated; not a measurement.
{"material": "amorphous Ge₂₆Se₇₄", "family": "selector and phase-change alloys", "design": {"base": "Se", "second": "Ge", "second_percent": 26, "third": null, "third_percent": 0, "fourth": null, "fourth_percent": 0}, "nominal_atomic_percent": {"Ge": 26.0, "Se": 74.0}, "method": "One cell of this glass, which learned potentials quenched from the melt and DFT then relaxed. One cell's values scatter about the glass's. The melts were cooled under a load, which was chosen to bring six trial glasses near their measured densities. So fast a quench leaves more disorder than a real glass has, and the composition may really crystallise or unmix. VASP then calculated the cells in r²SCAN+rVV10 at one k-point, without spin. A learned potential proposes how the ions follow a strain or a field, and directions in which it slides are pinned. That can leave one cell's modulus a fifth too high. The moduli are Voigt's averages, an upper bound. Neighbours are counted within 0.4 Å of the sum of their covalent radii but not across four-membered rings, and their means are over the atoms. The mean bond length averages each kind of bond's median. The formation energy is from the elements' crystals and molecules, with no correction. The electrons' responses are plain r²SCAN's. The spectrum is of independent electrons on a finer mesh, with the empty bands raised by HSE06's shift. Tauc's line is fitted where α is 100,000 to 400,000 per cm. The index is at 1550 nm, from that spectrum alone. The index leaves out the defects' absorption, below the Tauc gap or under 0.25 eV in r²SCAN. A nearly gapless cell's index can be a fifth from the others'.", "check_against_measurements": {"summary": "Against measurements on chalcogenide films and glasses, this method's mean error, and its root-mean-square error in a change, were: density 3% low and 4% (32 cases, and 1 with no value); Young's modulus 14% low and 20% (32 cases); index 7% high and 11% (18 cases); dielectric constant κ 4% high and 24% (8 cases, and 2 with no value); Tauc gap 22% low and 29% (27 cases). Over amorphous materials of all sorts, they were 1% high and 2% for 50 bond lengths, and 1% high and 13% for 53 coordination numbers. Between like materials the Tauc gap did no better than predicting no change. There were too few cases to judge dielectric constant κ. No formation energy or thermal conductivity was compared.", "properties": {"density": {"bar": "met", "least_change_taken_as_resolved": "10%"}, "Young's modulus": {"bar": "missed, with an error in a change of 20%, against a bar of 13% and 44% for predicting no change", "least_change_taken_as_resolved": "22%"}, "refractive index": {"bar": "missed, with an error in a change of 11%, against a bar of 3.5% and 22% for predicting no change", "least_change_taken_as_resolved": "13%"}, "mean bond length": {"bar": "missed, with an error in a change of 2.7% among films, against a bar of 2% and 22% for predicting no change", "least_change_taken_as_resolved": "4%"}, "mean coordination number": {"bar": "missed, with an error in a change of 13% (15% among films), against a bar of 10% and 69% for predicting no change", "least_change_taken_as_resolved": "17%"}}, "failed": {"Tauc gap, between like materials": "an error in a change of 29%, against a bar of 9% and 24% for predicting no change"}}, "atoms_in_the_cell": {"Ge": 26, "Se": 74}, "density_g_per_cm3": 4.115, "youngs_modulus_gpa": 14.054, "mean_coordination": 2.52, "mean_bond_length_angstrom": 2.377, "formation_energy_ev_per_atom": -0.154, "static_dielectric_constant": 8.136, "refractive_index": 2.454, "tauc_gap_ev": 1.772, "bulk_modulus_gpa": 11.722, "shear_modulus_gpa": 5.405, "electronic_dielectric_constant": 5.914, "hse06_gap_between_levels_at_gamma_ev": 1.761, "failures": [], "structure_from_the_learned_potential": {"cubic_cell_side_angstrom": 14.631, "positions_angstrom": {"Ge": [[1.81, 6.252, 9.749], [2.876, 3.363, 3.631], [13.892, 0.774, 3.913], [0.208, 10.661, 0.238], [0.993, 13.387, 2.33], [7.42, 9.046, 10.854], [13.376, 11.401, 7.873], [13.664, 4.329, 9.363], [9.1, 6.748, 4.105], [1.97, 11.665, 7.358], [8.969, 13.306, 0.496], [1.05, 5.313, 6.248], [8.885, 3.154, 3.377], [8.787, 11.648, 11.824], [12.049, 8.458, 4.688], [1.657, 13.275, 9.991], [5.533, 6.662, 10.363], [6.052, 3.154, 11.022], [1.544, 13.825, 13.536], [8.109, 0.548, 12.133], [5.557, 11.512, 6.536], [5.96, 2.117, 5.087], [6.343, 11.128, 1.784], [5.969, 5.222, 3.458], [9.751, 11.414, 3.648], [12.504, 0.354, 7.478]], "Se": [[12.743, 3.903, 14.007], [2.582, 6.629, 7.562], [10.989, 2.05, 8.218], [3.388, 7.123, 11.297], [0.734, 11.041, 2.53], [5.699, 4.094, 13.174], [11.888, 13.027, 8.688], [13.504, 4.659, 7.048], [12.371, 6.725, 3.108], [12.108, 2.668, 10.172], [6.501, 10.987, 11.913], [0.961, 3.058, 2.195], [10.271, 7.242, 2.117], [7.307, 4.055, 1.868], [1.129, 1.511, 13.179], [12.269, 9.4, 7.89], [5.804, 0.108, 12.587], [5.644, 9.489, 0.195], [5.153, 13.031, 4.735], [0.056, 11.99, 5.995], [9.139, 13.658, 10.64], [1.448, 14.509, 4.368], [8.389, 10.028, 2.323], [2.974, 12.842, 11.888], [4.873, 1.13, 10.675], [12.0, 10.621, 3.622], [0.593, 6.652, 4.408], [5.563, 4.589, 9.211], [10.704, 2.35, 2.075], [0.746, 11.055, 9.44], [8.061, 1.192, 4.449], [8.976, 11.734, 5.908], [6.0, 4.383, 5.639], [2.065, 9.864, 13.642], [3.732, 5.399, 2.721], [14.508, 7.663, 9.938], [13.836, 8.255, 6.22], [7.24, 14.476, 7.506], [12.06, 14.553, 5.204], [9.282, 0.818, 14.169], [7.076, 7.061, 12.127], [13.901, 3.131, 3.848], [8.366, 2.643, 11.052], [12.973, 9.155, 0.296], [6.322, 8.343, 8.87], [12.835, 6.172, 10.609], [6.808, 7.389, 3.809], [7.361, 10.044, 5.955], [10.0, 8.081, 5.842], [13.591, 14.451, 1.758], [2.923, 2.32, 14.531], [10.137, 13.503, 2.547], [3.381, 4.289, 13.31], [6.617, 13.281, 0.85], [9.64, 9.831, 10.555], [2.847, 13.689, 0.856], [0.093, 1.065, 7.97], [3.61, 10.079, 6.785], [13.715, 7.455, 13.496], [2.965, 13.676, 8.077], [9.918, 11.517, 13.898], [4.504, 11.249, 3.323], [5.43, 1.365, 7.291], [4.469, 1.623, 3.305], [9.663, 4.646, 5.026], [2.411, 7.924, 0.24], [14.245, 5.56, 0.183], [10.676, 4.053, 0.379], [0.065, 0.392, 10.206], [1.239, 3.986, 10.182], [6.347, 12.602, 8.53], [4.161, 8.492, 1.744], [14.127, 12.606, 13.617], [2.295, 3.274, 5.915]]}}, "structure_relaxed_by_dft": {"cubic_cell_side_angstrom": 14.613, "positions_angstrom": {"Ge": [[1.6, 6.286, 9.874], [2.971, 3.328, 3.639], [13.926, 0.781, 3.947], [0.331, 10.686, 0.143], [1.051, 13.361, 2.333], [7.246, 9.135, 10.845], [13.258, 11.356, 7.818], [13.463, 4.369, 9.32], [9.263, 6.656, 3.828], [1.906, 11.665, 7.279], [8.964, 13.351, 0.514], [1.031, 5.247, 6.262], [8.985, 2.939, 3.346], [8.707, 11.73, 11.792], [12.099, 8.453, 4.666], [1.561, 13.158, 10.028], [5.331, 6.719, 10.389], [5.946, 3.245, 11.065], [1.644, 13.832, 13.519], [8.02, 0.627, 12.162], [5.524, 11.503, 6.435], [6.036, 2.095, 5.132], [6.368, 11.111, 1.761], [6.128, 5.063, 3.307], [9.748, 11.389, 3.657], [12.443, 0.363, 7.508]], "Se": [[13.017, 3.862, 14.214], [2.385, 6.646, 7.687], [10.872, 2.049, 8.174], [3.205, 7.155, 11.399], [0.756, 11.01, 2.469], [5.618, 4.273, 13.185], [11.766, 12.988, 8.631], [13.472, 4.434, 6.969], [12.573, 6.818, 3.014], [11.891, 2.743, 10.155], [6.413, 11.094, 11.952], [1.029, 3.026, 2.233], [10.5, 7.299, 1.921], [7.416, 3.753, 1.77], [1.261, 1.524, 13.066], [12.126, 9.368, 7.85], [5.72, 0.23, 12.698], [5.702, 9.482, 0.137], [5.186, 13.01, 4.632], [14.57, 11.965, 5.948], [8.993, 13.742, 10.596], [1.493, 14.454, 4.394], [8.421, 10.016, 2.285], [2.988, 12.745, 11.849], [4.736, 1.227, 10.805], [12.007, 10.643, 3.663], [0.681, 6.686, 4.477], [5.404, 4.646, 9.234], [10.829, 2.05, 2.102], [0.717, 10.951, 9.329], [8.12, 1.076, 4.565], [8.926, 11.649, 5.905], [6.176, 4.39, 5.557], [2.251, 9.896, 13.634], [3.867, 5.291, 2.628], [14.305, 7.738, 10.086], [13.787, 8.184, 6.311], [7.144, 14.446, 7.576], [12.055, 14.58, 5.209], [9.256, 0.893, 14.168], [6.911, 7.141, 12.118], [13.943, 3.14, 3.87], [8.265, 2.732, 11.087], [13.109, 9.142, 14.561], [6.035, 8.455, 8.911], [12.518, 6.245, 10.394], [6.981, 7.24, 3.424], [7.296, 9.972, 5.93], [9.984, 7.985, 5.656], [13.648, 14.468, 1.768], [2.931, 2.377, 14.545], [10.194, 13.473, 2.539], [3.296, 4.385, 13.358], [6.625, 13.307, 0.919], [9.474, 9.898, 10.483], [2.927, 13.712, 0.876], [14.606, 1.094, 8.208], [3.525, 10.115, 6.597], [14.117, 7.315, 13.491], [2.86, 13.66, 8.127], [9.884, 11.575, 13.841], [4.524, 11.131, 3.285], [5.414, 1.432, 7.339], [4.557, 1.573, 3.336], [9.854, 4.576, 4.8], [2.388, 7.999, 0.378], [14.518, 5.517, 0.4], [10.94, 3.941, 0.616], [14.457, 0.17, 10.348], [0.992, 4.043, 10.316], [6.187, 12.545, 8.49], [4.287, 8.493, 1.756], [14.178, 12.675, 13.6], [2.392, 3.28, 5.939]]}}, "run_times": ["melt and quench on a learned NEP in LAMMPS, and an anneal on PET-MAD-S 1.6, 6 runs (100 atoms): 993 to 1,116 s each on 4 vCPUs (AMD EPYC).", "r²SCAN+rVV10 relaxation in VASP, 6 runs (100 atoms): 371 to 2,393 s each on 16 vCPUs (AMD EPYC, Intel Xeon).", "r²SCAN response to a field in VASP, 4 runs (100 atoms): 1,391 to 3,781 s each on 16 vCPUs (AMD EPYC, Intel Xeon).", "r²SCAN+rVV10 force constants in VASP, 4 runs (100 atoms): 448 to 1,057 s each on 16 vCPUs (AMD EPYC, Intel Xeon).", "r²SCAN+rVV10 elastic constants in VASP, 6 runs (100 atoms): 624 to 1,967 s each on 16 vCPUs (AMD EPYC, Intel Xeon).", "HSE06 levels in VASP, 4 runs (100 atoms): 123 to 212 s each on 16 vCPUs (AMD EPYC, Intel Xeon).", "r²SCAN optical spectrum in VASP, 4 runs (100 atoms): 357 to 948 s each on 16 vCPUs (AMD EPYC, Intel Xeon)."]}